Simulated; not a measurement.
{"formula": "C12H10CuIN6", "space_group": "P-1", "property": "relaxed structure and formation energy", "method": {"name": "r²SCAN+rVV10", "program": "dft", "known_error": "On molecular and organic crystals with hydrogen in our tests, none with a Hubbard U, it put 14 formation energies 0.1 eV per atom below their measured enthalpies, and made volumes 5% too small, on average. Its competing phases and elements may have used any of our builds. Put on one zero, their energies agreed within 0.13 meV per atom in nine of ten, but about one magnetic run in fifty ended in another state."}, "notes": ["The values with spin–orbit coupling rest on a further run, with no atom moved. All the others leave it out.", "The hull is built from a list of measured and predicted phases of these elements, in the same method. Most of those were relaxed by a learned potential and then loosely by DFT, which in a few left the potential's cell as it was.", "In our tests the cohesive energies of 22 transition metals missed by 0.4 eV per atom on average, and a compound carries its elements' errors in proportion.", "The formation energy leaves out zero-point energy, which matters with so much hydrogen, and in our tests those of compounds rich in N–H bonds lay 0.06 to 0.19 eV per atom below their measured enthalpies.", "The cohesive energy is relative to free atoms, and not to free molecules.", "An organic compound can lie far above the hull and still keep, since its bonds change only over high barriers.", "The groups are judged by their atoms' distances, and leave out bonds to metals.", "A label such as C1 counts that element's sites, in the structure's order.", "The formation energy is relative to fcc Cu, graphite, N₂ molecules, H₂ molecules and solid I₂.", "Our list of phases has no other structure of this formula, so none was compared.", "r²SCAN binds monovalent Cu in halides too weakly against divalent Cu and the metal, by 0.3 to 0.5 eV for each Cu atom in our tests against measurement. So it makes the real CuCl, CuBr and CuI unstable, and halides with less Cu too stable.", "r²SCAN+rVV10 puts Cu's and Ag's filled d levels too high, so such a compound's gap is typically 0.6 to 1.1 eV too narrow, and can close."], "caution": "Some of these results are doubtful; see the notes after them.", "values": {"formation_energy_eV_per_atom": 0.038, "energy_above_hull_meV_per_atom": 248, "cohesive_energy_eV_per_atom": 4.97, "band_gap_eV": 1.21, "gap_is_direct": false, "least_direct_gap_eV": 1.23, "density_g_per_cm3": 2.27, "volume_Å3_per_atom": 10.46, "magnetic_order": "none", "formation_energy_with_spin_orbit_eV_per_atom": 0.039, "band_gap_with_spin_orbit_eV": 1.2, "least_direct_gap_with_spin_orbit_eV": 1.2, "covalent_groups_of_non_metals_per_formula_unit": {"C12H10N6": 1}, "dimensions_of_bonding": 0, "is_polar": false, "nearest_neighbours_Å": {"N–H": 1.02, "C–H": 1.08, "C–N": 1.33, "Cu–N": 2.07, "Cu–I": 2.57}, "neighbours": {"Cu": "2 N at 2.07 and 2.08 Å (80° apart), 2 I at 2.57 Å and 1 Cu at 2.63 Å [CuN₂I₂, with angles of 80 to 124°]", "C1 and C12": "1 H at 1.08 to 1.09 Å, 1 N at 1.33 Å and 1 C at 1.39 Å (N–C–C 123°)", "C2 and C6": "2 N at 1.33 to 1.37 Å and 1 C at 1.45 to 1.46 Å", "C3, C5, C7, C9, C10 and C11": "1 H at 1.08 Å and 2 C at 1.38 to 1.39 Å (C–C–C 118 to 119°)", "C4 and C8": "1 N at 1.34 to 1.35 Å and 2 C at 1.39 to 1.46 Å", "N1": "1 C at 1.33 Å, 1 N at 1.36 Å (C–N–N 109°) and 1 Cu at 2.07 Å", "N2": "1 C at 1.33 Å and 1 N at 1.36 Å (C–N–N 107°)", "N3": "2 C at 1.33 and 1.35 Å (118° apart) and 1 Cu at 2.08 Å", "N4": "2 C at 1.36 and 1.37 Å and 1 N at 1.40 Å", "N5": "2 H at 1.02 and 1.03 Å (106° apart) and 1 N at 1.40 Å", "N6": "2 C at 1.33 and 1.34 Å (118° apart)", "H1, H2, H3, H4, H6, H7, H9 and H10": "1 C at 1.08 to 1.09 Å", "H5": "1 N at 1.02 Å, facing 1 N at 2.46 Å (N–H···N 149°)", "H8": "1 N at 1.03 Å, facing 1 N at 1.91 Å (N–H···N 141°)", "I": "2 Cu at 2.57 Å (62° apart)"}, "shortest_distances_of_other_pairs_Å": {"Cu–C": 2.84}, "lowest_mixture_of_other_formulas": [{"formula": "C3H6N6", "space_group": "P2_1/c", "share_of_atoms": 0.375, "formation_energy_eV_per_atom": -0.23}, {"formula": "C", "share_of_atoms": 0.325}, {"formula": "NH4I", "space_group": "P4/nmm", "share_of_atoms": 0.2, "formation_energy_eV_per_atom": -0.499, "structure_is_from": "the Materials Project"}, {"formula": "NH3", "space_group": "P2_13", "share_of_atoms": 0.067, "formation_energy_eV_per_atom": -0.365, "structure_is_from": "the Materials Project"}, {"formula": "Cu", "share_of_atoms": 0.033}], "energy_above_that_mixture_meV_per_atom": 248}, "structure": {"cell": {"a": 8.018, "b": 8.976, "c": 10.096, "alpha": 74.92, "beta": 74.41, "gamma": 65.48}, "sites": [["Cu", "2i", 0.04, 0.499, 0.1184], ["C", "2i", 0.1194, 0.8091, 0.1079], ["C", "2i", 0.1776, 0.4423, 0.3652], ["C", "2i", 0.2048, 0.921, 0.6099], ["C", "2i", 0.1858, 0.6038, 0.2998], ["C", "2i", 0.1855, 0.9053, 0.1516], ["C", "2i", 0.2105, 0.1978, 0.4906], ["C", "2i", 0.266, 0.7803, 0.7083], ["C", "2i", 0.2674, 0.049, 0.5951], ["C", "2i", 0.2543, 0.6925, 0.3514], ["C", "2i", 0.2545, 0.8452, 0.2752], ["C", "2i", 0.3857, 0.7719, 0.7896], ["C", "2i", 0.4384, 0.9067, 0.7691], ["N", "2i", 0.1013, 0.3694, 0.3121], ["N", "2i", 0.1244, 0.2159, 0.389], ["N", "2i", 0.1198, 0.6611, 0.1787], ["N", "2i", 0.2441, 0.3387, 0.4795], ["N", "2i", 0.331, 0.3728, 0.565], ["N", "2i", 0.3829, 0.0418, 0.6734], ["H", "2i", 0.0664, 0.849, 0.0113], ["H", "2i", 0.1086, 0.9316, 0.5478], ["H", "2i", 0.1862, 1.0236, 0.0894], ["H", "2i", 0.218, 0.6794, 0.7239], ["H", "2i", 0.2275, 0.4477, 0.6302], ["H", "2i", 0.3102, 0.6411, 0.4466], ["H", "2i", 0.3075, 0.9171, 0.3121], ["H", "2i", 0.3864, 0.2603, 0.6271], ["H", "2i", 0.4357, 0.6644, 0.8684], ["H", "2i", 0.4701, 0.0944, 0.1682], ["I", "2i", 0.2928, 0.3409, 0.9319]], "relaxed_in": "r²SCAN+rVV10", "before_relaxation": {"source": "a measured one from the Crystallography Open Database", "space_group": "P-1", "cell": {"a": 8.562, "b": 8.878, "c": 10.253, "alpha": 76.29, "beta": 76.93, "gamma": 63.95}, "sites": [["Cu", "2i", 0.0383, 0.4999, 0.1212], ["C", "2i", 0.1313, 0.8057, 0.1095], ["C", "2i", 0.1785, 0.4434, 0.3676], ["C", "2i", 0.1903, 0.9316, 0.6233], ["C", "2i", 0.1905, 0.6039, 0.3008], ["C", "2i", 0.2016, 0.8967, 0.1499], ["C", "2i", 0.2064, 0.2016, 0.4956], ["C", "2i", 0.2518, 0.7875, 0.7178], ["C", "2i", 0.2632, 0.0487, 0.5998], ["C", "2i", 0.2634, 0.6894, 0.3487], ["C", "2i", 0.2677, 0.8378, 0.2712], ["C", "2i", 0.3831, 0.767, 0.7871], ["C", "2i", 0.4469, 0.8896, 0.759], ["N", "2i", 0.1005, 0.3735, 0.3177], ["N", "2i", 0.1196, 0.2194, 0.3973], ["N", "2i", 0.1244, 0.6611, 0.1821], ["N", "2i", 0.2429, 0.3399, 0.4817], ["N", "2i", 0.3305, 0.3758, 0.5651], ["N", "2i", 0.3907, 0.0294, 0.6653], ["H", "2i", 0.0861, 0.8463, 0.0276], ["H", "2i", 0.1012, 0.9496, 0.5761], ["H", "2i", 0.2044, 0.9962, 0.0963], ["H", "2i", 0.2062, 0.7059, 0.7345], ["H", "2i", 0.247, 0.403, 0.627], ["H", "2i", 0.308, 0.6475, 0.4308], ["H", "2i", 0.3152, 0.8978, 0.3009], ["H", "2i", 0.394, 0.274, 0.606], ["H", "2i", 0.427, 0.6715, 0.8517], ["H", "2i", 0.4664, 0.1242, 0.193], ["I", "2i", 0.2769, 0.336, 0.9369]]}}, "measured": ["Measured at an unlisted temperature: a = 8.562 Å, b = 8.878 Å, c = 10.253 Å, α = 76.29°, β = 76.93° and γ = 63.95° (Li et al., Crystal Growth & Design, 2010; COD 4502606). The relaxed volume is 6.8% smaller. In the measured cell, the relaxed fractional coordinates put every atom but H within 0.19 Å of its measured place, and every H within 0.40 Å. A measured place of H is often rough, above all where it was found with X-rays, which hardly see H and put it too near the atom that it is bonded to."], "notes_on_the_results": {"notes": ["DFT reaches this structure both by itself and after a learned potential has taken the relaxation's first steps. No distortion of lower symmetry was looked for, except any that an order of spins or orbitals brings, so the crystal may be unstable against one.", "Its volume ends 7% smaller and its cell's a ends 6% shorter than in the measured structure from which it began. The calculation leaves out thermal and zero-point expansion.", "Through its 2 N and 2 I, Cu shares an edge with 1 Cu. That count leaves out C.", "The strongest bonds, judged by their lengths, form separate Cu₂C₂₄N₁₂H₂₀I₂ groups, and the shortest contact between those is H–H at 2.00 Å. Between atoms other than H it is C–N at 3.28 Å.", "No moments survive from a start with parallel spins.", "The band gap is indirect, from the zone-boundary point k = (0.5, 0.5, 0) to the zone-boundary point k = (0, 0, 0.5). The least direct gap lies at the zone-boundary point k = (0, 0, 0.5). Here k is in the reciprocal axes of the conventional cell."]}, "run_times": {"relaxation_and_ground_state": ["The learned potential PET-MAD, first guess at the structure, which DFT may not use (60 atoms): 32 s on 4 vCPUs (Intel Xeon).", "r²SCAN+rVV10 single point, 3 runs (60 atoms): from 6 s (12 k-points) to 19 s (18 k-points, spin-polarised) on 16 vCPUs (AMD EPYC), summing to 37 s.", "r²SCAN+rVV10 relaxation, 5 runs (60 atoms): from 12 s (18 k-points, 2 steps) to 45 s (80 k-points, 2 steps) on 16 vCPUs, summing to 2.4 min.", "r²SCAN+rVV10 single point with band energies, 2 runs (60 atoms, 18 k-points): 27 s (bands at 22 k-points) and 74 s (bands at 96 k-points) on 16 vCPUs (Intel Xeon).", "r²SCAN+rVV10+SOC single point with band energies (60 atoms, 12 k-points, bands at 14 k-points): 22 s on 16 vCPUs (AMD EPYC).", "Together these used 83 vCPU-minutes."]}}